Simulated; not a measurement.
{"formula": "LaPd5Si2", "space_group": "Immm", "property": "surface energy and work function", "of": {"face": "(0 1 1)", "termination": "half a plane of La, with Pd at 0.87 Å beneath it as cut"}, "method": {"name": "r²SCAN on a slab", "program": "dft", "known_error": "In our r²SCAN tests, work functions were 0.2 eV too low on average and up to 0.7 (37 faces of 16 crystals), and five elements' mean surface energies within 21% of measurement; compounds' are untested."}, "notes": ["The surface stress is rough: in our test on one face of a metal, it went from 0.8 to 1.9 N/m with the mesh and the thickness.", "The cut leaves half of one plane on each side, and a face that ends in a whole plane can have very different values.", "The cut breaks 29.4 La–Pd (3.28 to 3.66 Å), 8.4 La–Si (3.21 Å), 8.4 Pd–Pd (2.84 Å) and 8.4 Pd–Si (2.38 Å) bonds per nm², for the two new faces together.", "The slab is bare and stoichiometric. A learned potential (PET-OMat) chose its cut and starting positions, from which r²SCAN relaxed it. A reconstruction may have been missed, and no other thickness was tried."], "structure": {"cell": {"a": 3.95, "b": 7.029, "c": 9.798}, "sites": [["La", "2a", 0, 0, 0], ["Pd", "2d", 0.5, 0, 0.5], ["Pd", "8l", 0, 0.1948, 0.3466], ["Si", "4j", 0.5, 0, 0.2587]], "relaxed_in": "r²SCAN", "starting_structure": "a calculated one from the Open Quantum Materials Database", "slab": {"atoms": 48, "thickness_A": 17.1, "surface_cell": {"a": 3.95, "b": 12.06, "gamma": 90.0}}}, "values": {"surface_energy_J_per_m2": 1.67, "work_function_eV": 3.35, "tensile_surface_stress_averaged_over_directions_N_per_m": 1.1, "outer_atoms_move_out_from_slab_middle_A": {"La": -0.38}}, "ground_state": {"method": "r²SCAN", "program": "dft", "energy_above_hull_meV_per_atom": 26, "magnetic_order": "none"}, "notes_on_the_results": {"notes": ["Another cut of this face gives 1.66 J/m², as the mean of its two sides."]}, "run_times": {"this_property": ["The learned potential PET-OMat, first guess at the structure, which DFT may not use (8 atoms): 10 s on 4 vCPUs (AMD EPYC).", "The learned potential PET-OMat, screening and relaxations of candidate slabs, 3 runs (at most 112 atoms): from 34 s (1 face) to 3.8 min (13 faces) on 16 vCPUs, summing to 5.3 min.", "r²SCAN relaxation in a fixed cell, 4 runs (cell with vacuum, 5 steps): from 42 s (40 atoms, 36 k-points) to 1.7 min (24 atoms, 60 k-points) on 16 vCPUs, summing to 4.0 min.", "r²SCAN single point, 8 runs: from 14 s (8 atoms, 1,664 k-points) to 1.7 min (24 atoms, 196 k-points, cell with vacuum) on 16 vCPUs, summing to 8.0 min.", "Together these used 4.6 vCPU-hours.", "These runs were for 4 cuts of its faces together."]}}